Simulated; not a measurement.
{"formula": "RbIn2NpI6", "space_group": "R3", "property": "effective masses", "method": {"name": "r²SCAN+rVV10 without spin–orbit coupling or phonons, as the bare bands' conductivity masses, averaged over each edge's carriers at 300 K", "program": "The DFT code and BoltzTraP2 26.3.1", "known_error": "We have no test on magnets or on bands as narrow as its electrons', whose masses depend strongly on the functional, and whose real carriers often hop as small polarons."}, "notes": ["A carrier's mass is the harmonic mean over directions.", "The distance to the next band is the least at one k-point, among the states within 0.1 eV of the edge.", "A density-of-states mass is that of one band with both spins which would hold as many carriers.", "The moments are held in their order, which a real crystal may have lost at 300 K. Another order, even of nearly the same energy, can halve or double a heavy mass.", "Values are capped at 50 mₑ. A heavier mass is only rough, and the interpolation's noise can make it far too light.", "In reality an actinide's 5f bands are much changed by spin–orbit coupling and by correlation, which are left out, so the figures for any edge that is made of them are only a rough guide.", "Coordinates of k are in the reciprocal axes of the conventional cell.", "The remaining notes are on the crystal's structure and ground state.", "A partly filled 5f shell has several states in r²SCAN, and a calculation can end in one that is up to 0.1 eV per atom above the lowest, with another gap and another ranking of the magnetic orders.", "The ground state's moments on neptunium are the spins alone, without the orbital moments that spin–orbit coupling brings. The real moments on neptunium, and their order, may be quite different, or they may vanish.", "r²SCAN puts the filled 5f levels of neptunium too high and the empty ones too low, so the real gap may be much wider than r²SCAN's, as it was by 1.5 to 2 eV in our tests of three dioxides.", "r²SCAN+rVV10 can choose the wrong magnetic order, or give one to a crystal that really has none."], "caution": "Some of these results are doubtful; see the notes after them.", "values": {"electron_mass_mₑ": "over 50", "electron_masses_by_direction_mₑ": {"in the ab plane": "over 50", "along c": "over 50"}, "electron_density_of_states_mass_mₑ": 17, "effective_density_of_conduction_states_at_300_K_per_cm3": 1.7e+21, "conduction_bottom_at": "zone-boundary point k = (0, 0, 1.5)", "distance_to_the_next_conduction_band_of_its_spin_eV": 0.05, "distance_to_the_conduction_bottom_of_the_other_spin_eV": 0.78, "hole_mass_mₑ": 0.94, "hole_masses_by_direction_mₑ": {"in the ab plane": 0.81, "along c": 1.4}, "hole_density_of_states_mass_mₑ": 0.54, "effective_density_of_valence_states_at_300_K_per_cm3": 1e+19, "valence_top_at": "Γ", "distance_to_the_next_valence_band_of_its_spin_eV": 0.11, "distance_to_the_valence_top_of_the_other_spin_eV": 0.19}, "structure": {"cell": {"a": 8.648, "c": 21.748}, "sites": [["Rb", "3a", 0, 0, 0], ["In", "3a", 0, 0, 0.203], ["In", "3a", 0, 0, 0.724], ["Np", "3a", 0, 0, 0.5216], ["I", "9b", 0.0577, 0.3493, 0.1093], ["I", "9b", 0.0721, 0.7015, 0.2806]], "relaxed_in": "r²SCAN+rVV10", "starting_structure": "a calculated one from the Alexandria database"}, "ground_state": {"method": "r²SCAN+rVV10", "program": "dft", "energy_above_hull_meV_per_atom": 70, "magnetic_order": "ferromagnetic", "kind_of_order_is_decided_in_this_method": false}, "notes_on_the_results": {"notes": ["Electrons, whose edge lies at the zone-boundary point k = (0, 0, 1.5): 450 mₑ in the ab plane and 150 along c, with a harmonic mean of 280. Their density-of-states mass, that of one band with both spins which would hold as many carriers as all their valleys do, is 16.8 mₑ. At the edge's own wavevector, the next band of its spin lies 0.07 eV higher. Among the states within 0.1 eV of the edge, that vertical distance falls to about 0.05 eV. The other spin's edge lies about 0.78 eV higher.", "HSE06 puts the conduction bottom at zone-boundary point k = (0.5, 0, 0.5), so the electrons' masses may differ from these.", "A check of the slopes at some points suggests that the interpolation makes the electrons about 8% too heavy.", "The remaining notes are on the crystal's structure and ground state.", "The crystal's relaxation moved far from the starting structure.", "The magnetic order is undecided, since the lowest states are too close to rank with confidence.", "The gap depends on the order: in r²SCAN+rVV10 and on the same k-points, another state, with opposed spins and no net moment, has a gap that is 0.06 eV wider."]}, "run_times": {"this_property": ["r²SCAN+rVV10 single point with band energies, 6 runs (10 atoms, 256 k-points, spin-polarised): from 3.3 min (bands at 23 k-points) to 10 min (bands at 320 k-points) on 16 vCPUs (Intel Xeon), summing to 31 min.", "BoltzTraP2, band interpolation and Boltzmann transport (10 atoms, 8 bands, 105 irreducible k-points): 6 s on 4 vCPUs (AMD EPYC).", "Together these used 8.3 vCPU-hours."]}}